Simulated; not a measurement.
{"formula": "BaAcBiO4", "space_group": "Imma", "property": "orbital make-up of the electronic states", "method": {"name": "r²SCAN, with Löwdin's projections of the states", "program": "our DFT code", "known_error": "In our tests on 61 crystals, our DFT code and VASP agreed within 0.05 eV on a centre and 1 point on a share nine times in ten, but another choice of orbitals often changes a share by 10 to 60% of itself, and typically moves a centre by 0.1 eV, or by 0.3 for an early metal's d and 0.7 for a metal's p."}, "notes": ["Our DFT code projects the states on free atoms' orbitals, made orthogonal by Löwdin's method, and our own script averages over energy, so counts and shares are approximate.", "A shell's centre is the mean energy of the middle 80% of its filled states, over all its element's atoms, and its marks are the means around their 10% and 90% points. Its count includes its share of the bonds, so a formally empty shell has one too.", "What a shell has below the lowest energy that is counted, as in the 2s bands of N, O and F, is left out, so its count can be short.", "Energies are from the valence-band top, and states are counted down to −12 eV, or −17 for Ba 5p and Bi 6s. A shell may have gaps between its marks, so its centre is a mean and needn't be a level. Weight in a distant band can pull a mark far out, and the centre too.", "The shares of the highest filled and the lowest empty state are means over any states that are degenerate with them. Those within 0.3 eV can differ, since a flatter band nearby can outweigh that state.", "The rest of the states lies in shells that aren't named, such as most elements' outer s, or in no orbital, as between the atoms. Most metals' empty p shells aren't projected on, so their neighbours' counts and shares take in part of that weight.", "The empty d shell of Ba is projected on for the shares, and not for the counts.", "The d shells of Ba and Ac are wide enough to take in part of the neighbours' states, so their weight in the filled states can be too high.", "The f shell of Ac is empty in the free atom, so its count is mixed in from other states, and its weight in the filled states depends much on the projection.", "These states are calculated without spin–orbit coupling, which would split Ba 5p and Bi 6p.", "The remaining notes are on the crystal's structure and ground state.", "With spin–orbit coupling a gap in r²SCAN is usually too narrow, so it needn't be nearer the real one than the gap without."], "values": {"filled_shells": {"Ba 5p": {"electrons_per_atom": 5.8, "centre_eV": -11.51, "lower_mark_eV": -12.0, "upper_mark_eV": -10.8}, "Bi 6s": {"electrons_per_atom": 1.8, "centre_eV": -8.33, "lower_mark_eV": -9.8, "upper_mark_eV": -0.4}, "Bi 6p": {"electrons_per_atom": 1.3, "centre_eV": -3.52, "lower_mark_eV": -4.0, "upper_mark_eV": -2.6}, "Ac 6d": {"electrons_per_atom": 1.1, "centre_eV": -2.67, "lower_mark_eV": -5.8, "upper_mark_eV": -1.1}, "Ac 5f": {"electrons_per_atom": 0.5, "centre_eV": -2.22, "lower_mark_eV": -7.1, "upper_mark_eV": -0.9}, "O 2p": {"electrons_per_atom": 5.0, "centre_eV": -2.08, "lower_mark_eV": -3.7, "upper_mark_eV": -0.9}}, "shares_within_0.3_eV_of_the_valence_band_top_percent": {"O 2p": 71, "Bi 6s": 19, "Ac 6d": 4, "Ba 5d": 2, "Ac 5f": 2, "the rest": 2}, "shares_within_0.3_eV_of_the_conduction_band_bottom_percent": {"Bi 6p": 47, "O 2p": 14, "Ba 5d": 4, "Ac 6d": 3, "Ac 5f": 2, "the rest": 30}, "shares_of_the_highest_filled_state_percent": {"O 2p": 78, "Bi 6s": 17, "Ac 5f": 3, "the rest": 2}, "shares_of_the_lowest_empty_state_percent": {"Bi 6p": 44, "O 2p": 13, "Ba 5d": 4, "Ac 6d": 3, "Ac 5f": 2, "the rest": 33}}, "structure": {"cell": {"a": 7.298, "b": 7.679, "c": 10.423}, "sites": [["Ba", "4e", 0, 0.25, 0.624], ["Bi", "4c", 0.25, 0.25, 0.25], ["Ac", "4a", 0, 0, 0], ["O", "8h", 0, 0.038, 0.2402], ["O", "8i", 0.2201, 0.25, 0.0196]], "relaxed_in": "r²SCAN", "starting_structure": "a calculated one from the Alexandria database"}, "ground_state": {"method": "r²SCAN", "program": "our DFT code", "energy_above_hull_meV_per_atom": 128, "magnetic_order": "none"}, "notes_on_the_results": {"notes": ["The highest energy at which Ba 5p holds most of the states is −11.27 eV, and the next band begins 1.55 eV above that.", "The remaining notes are on the crystal's structure and ground state.", "Without spin–orbit coupling, a wide gap in r²SCAN of an oxide of Bi is typically within about 10% of the measured edge of absorption."]}, "run_times": {"this_property": ["Our DFT code, r²SCAN single point with density of states, 2 runs (14 atoms, 5×5×5 k-mesh, 10×10×10 k-mesh for the density of states): 25 to 55 s each on 16 vCPUs.", "Of these, the runs added for the analysis of the shells (methods run: r²SCAN) used 15 vCPU-minutes.", "Of these, the runs added for the analysis of the band edges (methods run: r²SCAN) used 6.7 vCPU-minutes.", "A calculation may also rest on runs that weren't added for it."]}}